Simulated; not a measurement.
{"formula": "Cu4InGa", "space_group": "C2/m", "property": "plasma frequency and Fermi velocity", "method": {"name": "r²SCAN", "program": "The DFT code and BoltzTraP2 26.3.1", "known_error": "In our tests on 28 metals, its plasma frequencies missed the measured ones by 13% in the median and were mostly too high, most of all in the magnets Fe and FeSn, at 1.7 and 2.6 times the measured."}, "notes": ["BoltzTraP2 interpolated the bands from 1796 irreducible k-points. The sums over the Fermi surface are at 300 K, without spin–orbit coupling. The plasma frequency is Drude's, unscreened. All electrons are taken to have one mean free path λ, which isn't calculated. Correlations that make electrons heavier are left out."], "values": {"plasma_frequency_eV": 7.09, "rms_fermi_velocity_1e5_m_per_s": 9.83, "resistivity_times_mean_free_path_1e-16_ohm_m2": 10.1, "lowest_plasma_frequency_eV": 5.96, "highest_plasma_frequency_eV": 7.62, "resistivity_times_mean_free_path_along_best_axis_1e-16_ohm_m2": 9.01, "resistivity_times_mean_free_path_along_worst_axis_1e-16_ohm_m2": 13.0}, "structure": {"cell": {"a": 8.485, "b": 4.153, "c": 4.87, "beta": 93.99}, "sites": [["Cu", "4i", 0.1894, 0, 0.5847], ["Cu", "4i", 0.3084, 0, 0.1079], ["In", "2a", 0, 0, 0], ["Ga", "2d", 0, 0.5, 0.5]], "relaxed_in": "r²SCAN", "starting_structure": "a calculated one from the Alexandria database"}, "ground_state": {"method": "r²SCAN", "program": "dft", "energy_above_hull_meV_per_atom": 85, "magnetic_order": "none"}, "notes_on_the_results": {"notes": ["The plasma frequency is 7.62 eV at 24° from the normal to the ab plane, 7.55 along b and 5.96 at 5° from [10−1], with a root mean square of 7.09. On their own k-mesh, these sums have 0.28 states per eV and atom at the Fermi level.", "The resistivity times λ is 9.01 × 10⁻¹⁶ Ω m² along b, 9.06 at 22° from the normal to the ab plane and 13.0 at 7° from [10−1], with a harmonic mean of 10.1."]}, "run_times": {"this_property": ["r²SCAN single point with band energies (6 atoms, 560 k-points, bands at 238 k-points): 35 s on 4 vCPUs (Intel Xeon).", "r²SCAN single point with band energies, 5 runs (6 atoms, 560 k-points): from 9 s to 25 s (both of those: bands at 898 k-points) on 16 vCPUs, summing to 74 s.", "BoltzTraP2, band interpolation and Boltzmann transport, 3 runs (6 atoms, 4 bands): from 8 s (238 irreducible k-points) to 27 s (1,796 irreducible k-points) on 4 vCPUs (AMD EPYC), summing to 43 s.", "Together these used 25 vCPU-minutes."]}}